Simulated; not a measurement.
{"formula": "BaMg2As2", "space_group": "P-3m1", "property": "point defect", "of": {"defect": "Ba vacancy"}, "method": {"name": "HSE06 supercell at one k-point, with the atoms held where r²SCAN+rVV10 left them after a search in PBEsol, and corrected for its size", "program": "VASP 6.6.1, with our DFT code for the band gap and the permittivities, and pydefect 0.10.1 for the correction", "known_error": "This sort of defect wasn't checked systematically, but donors' levels deeper than 0.1 eV were 0.3 eV from measured ones on average, and anion vacancies' 0.5 eV; it binds localised holes less deeply than our study in r²SCAN, by up to 2 eV in the widest gaps."}, "notes": ["Charges from +4 to −2 were calculated, in a supercell of 50 atoms whose images lie 10.9 Å apart. There, at one mean-value k-point, away from Γ, VASP relaxed 23 defect structures with PBEsol, and then, with r²SCAN+rVV10, the best at each charge that the defect held. A relaxation stops, often at its first step in the second functional, once it is predicted to gain under 4 meV more in the first or 8 meV in the second, and that gain is counted. One that runs out of steps may have up to 50 meV left. The size correction (after Kumagai and Oba) uses a static permittivity of 13.5 to 15.6 by axis.", "At a charge of 0 or above, the vacancy's holes can bond the anions around it in many ways. So further starting structures brought those anions together, or moved one towards the empty site. The most promising new structures, if any, were also relaxed in r²SCAN+rVV10, and count where it finds them clearly lower. A still lower one isn't ruled out.", "The remaining notes are on the crystal's structure and ground state.", "The gap in r²SCAN+rVV10 is typically 20 to 30% too narrow, by our tests."], "caution": "Some of these results are doubtful; see the notes after them.", "values": {"host_band_gap_eV": 1.67, "stable_charges": null, "transition_levels": [{"charges": "+2/-1", "above_valence_band_eV": null, "below_conduction_band_eV": null}, {"charges": "-1/-2", "above_valence_band_eV": 0.37, "below_conduction_band_eV": 1.3}]}, "structure": {"cell": {"a": 4.47, "c": 7.724}, "sites": [["Ba", "1a", 0, 0, 0], ["Mg", "2d", "1/3", "2/3", 0.3772], ["As", "2d", "1/3", "2/3", 0.7265]], "relaxed_in": "r²SCAN+rVV10", "starting_structure": "a calculated one from the Materials Project"}, "ground_state": {"method": "r²SCAN+rVV10", "program": "our DFT code", "energy_above_hull_meV_per_atom": 0, "magnetic_order": "none"}, "notes_on_the_results": {"notes": ["VASP then ran HSE06 on five of the defect's structures and on the perfect cell, with the atoms held. Those are the states that were stable in r²SCAN or might become so, and the hybrid hasn't tested any other charge. The valence-band top is the perfect cell's highest level, moved by r²SCAN's step from its k-point to the true top, and the gap of 1.7 eV is HSE06's by our DFT code.", "As the Fermi level rises through the gap, the defect's charge seems to go from +2 to −1, then −2. (+2/−1) isn't settled: at a charge of 0, a further hole may well be held like the one before it, but this method can't show by how much. The charge of +2 may not be stable at all, since the state at a charge of 0 may lie lower. (−1/−2) lies 0.37 eV above the valence-band top and 1.30 eV below the conduction-band bottom.", "Counting from the valence-band top, the study from r²SCAN+rVV10's energies, in the same gap, has (0/−1) not settled; (−1/−2) at 0.51 eV. That study's energy at a charge of −1 isn't plain r²SCAN's, whose self-interaction tends to spread a carrier. The trapped hole's energy is taken from its orbital, as calculated in the same structure without that carrier.", "At a charge of −2, its 6 nearest As (at first 3.34 Å away) move about 0.05 Å outwards, and its 6 nearest Mg (at first 3.89 Å away) move about 0.05 Å inwards. At a charge of −1, with one unpaired electron and 75% of the atoms' spin on two As, its 6 nearest As (at first 3.34 Å away) move about 0.1 Å outwards, and its 6 nearest Mg (at first 3.89 Å away) move about 0.05 Å inwards. At a charge of +2, one As atom nearby moves 2.7 Å, into the empty site, and then has 2 As at 2.59 Å and 1 Mg at 3.05 Å.", "With self-interaction taken out, the study in r²SCAN traps a hole 0.51 eV from the valence-band top, at a charge of −1. Methods can differ by half an eV or more on such a carrier, even on one structure.", "These further numbers aren't settled. By HSE06's own states, at +3, +2, −1 and −2, (+2/−1) lies 0.08 eV above the valence-band top.", "At a charge of +2 it has in effect become As on Ba's site beside a vacancy of As. No barrier to that change was calculated, so a plain vacancy may persist, with other levels. Only the nearest neighbours are listed, so longer bonds may be left out."]}, "run_times": {"this_property": ["Our DFT code, r²SCAN single point, 2 runs (5 atoms): 5 s (75 k-points) and 10 s (375 k-points) on 4 vCPUs (AMD EPYC).", "Our DFT code, r²SCAN single point with band energies, 4 runs (5 atoms): from 6 s (75 k-points, bands at 12 k-points) to 11 s (75 k-points, bands at 68 k-points) on 4 vCPUs (AMD EPYC), summing to 33 s.", "Our DFT code, HSE06 single point with band energies (5 atoms, 144 k-points, bands at 1 k-point): 24 s on 16 vCPUs (AMD EPYC).", "Our DFT code, r²SCAN DFPT Γ-point phonons, permittivity and Born charges with their ground state (5 atoms, 144 k-points, 320-point k-mesh for the density and further k-points of its own for the field's response): 25 s on 16 vCPUs (AMD EPYC).", "pydefect, finite-size charge corrections, 38 runs: 1 to 3 s each on 4 vCPUs, summing to 82 s.", "Its runs, timed or not, include those on the perfect crystal, and the semilocal search for the defect's structures."]}}